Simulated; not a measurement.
{"formula": "NiPtAg2", "space_group": "P4mm", "property": "magnetocrystalline anisotropy and orbital moments", "method": {"name": "r²SCAN with spin–orbit coupling, in the projected form, by second variation, summed by tetrahedra", "program": "dft", "known_error": "On 20 ferromagnetic metals in our tests, given their measured structures and orders, it had the measured easy direction for 16 and the anisotropy constant within a factor of two for 10, but another order can reverse its sign. r²SCAN has no unique form for spins that can tilt. On 60 random magnets with small cells, in the DFT code but with smearing, older PAW data and coarser k-meshes, the spin–orbit part in its multicollinear form, which we trust less, differed from the projected form's by a median of 21%, and had the other sign for 6. In the projected form, second variation came within 10% of self-consistent runs for 56 of the 58 of those that had both."}, "notes": ["With so heavy an element, second variation can be a third off a self-consistent result.", "The anisotropy is for 0 K, and includes the dipolar energy. We haven't tested the orbital moments against measurements.", "The remaining notes are on the crystal's structure and ground state.", "r²SCAN can give a metal moments that are too large, or that the real one lacks, and can choose the wrong order."], "caution": "The crystal's structure or ground state is in some doubt; see the notes after the results.", "structure": {"cell": {"a": 2.792, "c": 7.749}, "sites": [["Ni", "1a", 0, 0, 0], ["Pt", "1b", 0.5, 0.5, 0.2097], ["Ag", "1a", 0, 0, 0.4821], ["Ag", "1b", 0.5, 0.5, 0.7604]], "relaxed_in": "r²SCAN", "starting_structure": "a calculated one from the Alexandria database"}, "values": {"anisotropy_constant_MJ_per_m3": 1.37, "anisotropy_energy_meV_per_magnetic_atom": 0.52, "easy_axis": "c", "direction_is_clear_of_the_k_point_error": true, "orbital_moments_μB": {"spins along c": {"Ni": 0.056, "Pt": 0.1}, "spins along [110]": {"Ni": 0.049, "Pt": 0.096}}}, "ground_state": {"method": "r²SCAN", "program": "dft", "energy_above_hull_meV_per_atom": 103, "magnetic_order": "antiferromagnetic", "kind_of_order_is_decided_in_this_method": false}, "notes_on_the_results": {"notes": ["In the calculated order, spins are parallel out to 6.24 Å, and opposed in half of the Ni–Ni pairs at 7.75 Å and in none at 7.90 Å. The real crystal's pattern can be another.", "Spin–orbit coupling is added to the collinear state by second variation. In r²SCAN the spin moments within atomic spheres are Ni ±0.90, Pt ±0.26 μB.", "The easy axis is c. Spins at right angles to it, along [110], cost 0.52 meV per magnetic atom more, so K = 1.37 MJ/m³, to within about 0.16 from the k-points and how they are summed.", "In meV per magnetic atom, the energy along [110] less that along c is made of +0.66 from spin–orbit coupling in second variation with smearing, −0.12 from removing the smearing and −0.01 from the dipolar fields between the atoms (without a sample's shape). Half the change in each element's spin–orbit energy is Ni +0.13, Pt +0.86, Ag −0.03. That splits what two elements cause together equally between them, and would add up to the first part if second order were exact. Here the shares add up to +0.97, which is far from it, so they are at best a rough guide to which element causes the anisotropy.", "Orbital moments are means over a site's atoms, projected on orthogonalised (Löwdin) atomic orbitals, in second variation, and positive where parallel to the atom's spin.", "The dipolar part is summed over the spin density of the run without spin–orbit coupling. It leaves out each atom's field on itself, taking an atom to be all the points that lie nearest to it.", "In its projected form, r²SCAN sees the spin density only along the direction that is being tested, so a tilt of the spins away from that direction has no exchange field.", "By the DFT code's own check, second variation's spin–orbit part may be off even in sign, through terms of higher order in the coupling or too coarse a k-mesh.", "The finest k-mesh has 5,292 points. The directions' energies are summed on it by tetrahedra, which have no smearing but converge more slowly with the k-mesh. The density, the spin and orbital moments and the elements' shares have a Gaussian smearing of 0.1 eV. The PAW data and the cutoff, of 627 eV, are the defaults of the DFT code.", "The remaining notes are on the crystal's structure and ground state.", "The magnetic order is undecided, since the lowest states are too close to rank with confidence."]}, "run_times": {"this_property": ["r²SCAN single point (16 atoms, 196 k-points, spin-polarised): 44 s on 8 vCPUs (Intel Xeon).", "NumPy and SciPy, dipolar sum over the spin density: 5 s on 8 vCPUs (Intel Xeon).", "r²SCAN single point with force-theorem magnetic anisotropy, continued from the converged state, 3 runs (16 atoms, 196 k-points, spin-polarised): from 3.5 min to 27 min (5,292-point k-mesh for the non-self-consistent bands) on 8 vCPUs (Intel Xeon), summing to 41 min.", "Together these used 5.6 vCPU-hours."]}}